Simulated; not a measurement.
{"formula": "TlSbO2", "space_group": "C2/c", "property": "orbital make-up of the electronic states", "method": {"name": "r²SCAN+rVV10, with Löwdin's projections of the states", "program": "our DFT code", "known_error": "In our tests on 61 crystals, our DFT code and VASP agreed within 0.05 eV on a centre and 1 point on a share nine times in ten, but another choice of orbitals often changes a share by 10 to 60% of itself, and typically moves a centre by 0.1 eV, or by 0.3 for an early metal's d and 0.7 for a metal's p."}, "notes": ["Our DFT code projects the states on free atoms' orbitals, made orthogonal by Löwdin's method, and our own script averages over energy, so counts and shares are approximate.", "A shell's centre is the mean energy of the middle 80% of its filled states, over all its element's atoms, and its marks are the means around their 10% and 90% points. Its count includes its share of the bonds, so a formally empty shell has one too.", "What a shell has below the lowest energy that is counted, as in the 2s bands of N, O and F, is left out, so its count can be short.", "Energies are from the valence-band top, and states are counted down to −12 eV, or −17 for Tl 6s and Sb 5s. A shell may have gaps between its marks, so its centre is a mean and needn't be a level. Weight in a distant band can pull a mark far out, and the centre too.", "The shares of the highest filled and the lowest empty state are means over any states that are degenerate with them. Those within 0.3 eV can differ, since a flatter band nearby can outweigh that state.", "The rest of the states lies in shells that aren't named, such as most elements' outer s, or in no orbital, as between the atoms.", "These states are calculated without spin–orbit coupling, which would split Sb 5p and Tl 6p.", "The remaining notes are on the crystal's structure and ground state.", "The gap in r²SCAN+rVV10 is typically 20 to 30% too narrow, by our tests."], "structure": {"cell": {"a": 7.326, "b": 10.269, "c": 5.414, "beta": 128.6}, "sites": [["Tl", "4e", 0, 0.1462, 0.25], ["Sb", "4e", 0, 0.5888, 0.25], ["O", "8f", 0.2154, 0.4796, 0.2247]], "relaxed_in": "r²SCAN+rVV10", "starting_structure": "a calculated one, made by putting other elements into a structure from the Materials Project or the Crystallography Open Database and relaxing it with the learned potential PET-OMat"}, "values": {"filled_shells": {"Tl 6s": {"electrons_per_atom": 1.7, "centre_eV": -3.97, "lower_mark_eV": -6.4, "upper_mark_eV": -1.1}, "Tl 6p": {"electrons_per_atom": 0.8, "centre_eV": -3.47, "lower_mark_eV": -6.5, "upper_mark_eV": -1.3}, "Sb 5s": {"electrons_per_atom": 1.4, "centre_eV": -7.24, "lower_mark_eV": -9.9, "upper_mark_eV": -1.3}, "Sb 5p": {"electrons_per_atom": 1.6, "centre_eV": -4.0, "lower_mark_eV": -6.2, "upper_mark_eV": -1.3}, "O 2p": {"electrons_per_atom": 5.0, "centre_eV": -3.65, "lower_mark_eV": -7.1, "upper_mark_eV": -1.5}}, "shares_within_0.3_eV_of_the_valence_band_top_percent": {"O 2p": 49, "Tl 6s": 18, "Sb 5s": 17, "Sb 5p": 11, "Tl 6p": 2, "the rest": 4}, "shares_within_0.3_eV_of_the_conduction_band_bottom_percent": {"Sb 5p": 39, "Tl 6p": 36, "O 2p": 4, "Tl 6s": 1, "the rest": 19}, "shares_of_the_highest_filled_state_percent": {"O 2p": 51, "Sb 5s": 19, "Tl 6s": 18, "Sb 5p": 7, "the rest": 4}, "shares_of_the_lowest_empty_state_percent": {"Sb 5p": 39, "Tl 6p": 38, "O 2p": 3, "the rest": 20}}, "ground_state": {"method": "r²SCAN+rVV10", "program": "our DFT code", "energy_above_hull_meV_per_atom": 10, "magnetic_order": "none"}, "notes_on_the_results": {"notes": ["The remaining notes are on the crystal's structure and ground state.", "The crystal lies 10 meV per atom above another structure of this formula, one from our own calculations in space group Pbcm."]}, "run_times": {"this_property": ["Our DFT code, r²SCAN+rVV10 single point with density of states (8 atoms, 6×6×6 k-mesh, 12×12×12 k-mesh for the density of states): 32 s on 16 vCPUs (Intel Xeon)."]}}